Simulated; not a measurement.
{"formula": "Mn3Fe2V(PO4)6", "space_group": "P1", "property": "Bader charges", "method": {"name": "r²SCAN+U (U = 1.7 eV on Mn, 2.5 eV on Fe and 1 eV on V), with Bader's analysis of the density", "program": "our DFT code", "known_error": "In our tests on over 100 crystals, our DFT code's and VASP's mean charges of an element differed by 0.01 e in the median, and by about 0.3 e at most, in perchlorates, where our DFT code's match a calculation with all the electrons."}, "notes": ["Sites are numbered by element in the order of the structure's list, and are given only where an element's atoms differ by 0.05 e or more.", "A Bader charge is not an oxidation state: in a salt it's usually smaller, and in an alloy it also counts how the atoms share the space.", "Our own script averages the atoms' charges, and gives any maximum of the density on a bond between two like atoms of a non-metal or metalloid to those atoms.", "The remaining notes are on the crystal's structure and ground state.", "In our tests on oxides, the gap in r²SCAN with a U missed measured ones by 0.5 eV on average, and was about as often too wide as too narrow.", "r²SCAN+U can choose the wrong magnetic order, or give one to a crystal that really has none.", "With a U, an order of the d orbitals can distort a crystal far more than it really does."], "caution": "The crystal's structure or ground state is in some doubt; see the notes after the results.", "values": {"mean_charges_e": {"Mn": 2.04, "Fe": 1.58, "V": 2.33, "P": 3.9, "O": -1.46}, "charges_of_unlike_sites_e": {"Mn1": 2.14, "Mn2": 1.98, "Mn3": 1.98, "O1": -1.54, "O2": -1.48, "O3": -1.48, "O4": -1.42, "O5": -1.43, "O6": -1.41, "O7": -1.53, "O8": -1.46, "O9": -1.46, "O10": -1.47, "O11": -1.46, "O12": -1.52, "O13": -1.41, "O14": -1.44, "O15": -1.42, "O16": -1.47, "O17": -1.47, "O18": -1.52, "O19": -1.41, "O20": -1.42, "O21": -1.41, "O22": -1.45, "O23": -1.47, "O24": -1.46}, "mean_basin_volumes_Å3": {"Mn": 7.4, "Fe": 11.2, "V": 6.7, "P": 2.8, "O": 14.9}}, "structure": {"cell": {"a": 8.234, "b": 8.437, "c": 8.532, "alpha": 60.41, "beta": 61.29, "gamma": 89.98}, "sites": [["Mn", "1a", 0, 0, 0], ["Mn", "1a", 0.1443, 0.7119, 0.577], ["Mn", "1a", 0.5019, 0.5026, 0.992], ["Fe", "1a", 0.07, 0.3578, 0.2836], ["Fe", "1a", 0.5725, 0.8572, 0.2841], ["V", "1a", 0.6417, 0.2176, 0.57], ["P", "1a", 0.3064, 0.3906, 0.5068], ["P", "1a", 0.3195, 0.8162, 0.7887], ["P", "1a", 0.3341, 0.1141, 0.0629], ["P", "1a", 0.8235, 0.3129, 0.0801], ["P", "1a", 0.8237, 0.8981, 0.7845], ["P", "1a", 0.8257, 0.6145, 0.4844], ["O", "1a", 0.0054, 0.4682, 0.8784], ["O", "1a", 0.0088, 0.8682, 0.6528], ["O", "1a", 0.0135, 0.6698, 0.4633], ["O", "1a", 0.1331, 0.8548, 0.9078], ["O", "1a", 0.1363, 0.2327, 0.733], ["O", "1a", 0.1413, 0.0365, 0.1016], ["O", "1a", 0.2707, 0.401, 0.3433], ["O", "1a", 0.3047, 0.6212, 0.9662], ["O", "1a", 0.3089, 0.2797, 0.0953], ["O", "1a", 0.3341, 0.5872, 0.4774], ["O", "1a", 0.3389, 0.8045, 0.6057], ["O", "1a", 0.3736, 0.96, 0.222], ["O", "1a", 0.5016, 0.3526, 0.4654], ["O", "1a", 0.5021, 0.9747, 0.6758], ["O", "1a", 0.5073, 0.1894, 0.8343], ["O", "1a", 0.6341, 0.3459, 0.103], ["O", "1a", 0.6397, 0.7355, 0.9145], ["O", "1a", 0.642, 0.5691, 0.6854], ["O", "1a", 0.8103, 0.1145, 0.1073], ["O", "1a", 0.8143, 0.7779, 0.2942], ["O", "1a", 0.8137, 0.9221, 0.9586], ["O", "1a", 0.8282, 0.0949, 0.617], ["O", "1a", 0.8304, 0.2831, 0.2725], ["O", "1a", 0.8357, 0.4454, 0.4556]], "relaxed_in": "r²SCAN+U (U = 1.7 eV on Mn, 2.5 eV on Fe and 1 eV on V)", "starting_structure": "a calculated one from the Materials Project"}, "ground_state": {"method": "r²SCAN+U", "program": "our DFT code", "energy_above_hull_meV_per_atom": 68, "magnetic_order": "ferromagnetic", "kind_of_order_is_decided_in_this_method": false}, "notes_on_the_results": {"notes": ["The remaining notes are on the crystal's structure and ground state.", "The crystal's relaxation began in space group R3 with 36 atoms in the primitive cell, and didn't keep that symmetry.", "The magnetic order is undecided, since the lowest states are too close to rank with confidence.", "The gap depends on the order: in r²SCAN+U and on the same k-points, another state, with opposed spins and no net moment, has a gap that is 0.17 eV wider."]}, "run_times": {"this_property": ["Our DFT code, r²SCAN+U single point with Bader charges (36 atoms, 180 k-points, spin-polarised): 7.6 min on 16 vCPUs (AMD EPYC)."]}}